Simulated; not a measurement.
{"formula": "HfPdSn", "space_group": "F-43m", "property": "relaxed structure and ground state", "method": {"name": "rev-vdW-DF2", "program": "VASP 6.6.1", "in_general": "The crystal is relaxed with density functional theory in VASP, a plane-wave PAW code, using rev-vdW-DF2, a nonlocal van der Waals functional, with spin. DFT starts from a learned potential's guess (PET-MAD or PET-OMat) where that lies near the starting structure, and from the starting structure too where the guess goes far. A few collinear magnetic orders are tried wherever a moment survives, and the relaxation keeps the starting symmetry unless such an order lowers it. All this is at 0 K, for perfectly ordered crystals, without zero-point energy, spin–orbit coupling or a Hubbard U. VASP gives the energies, forces and stresses, and our own optimiser moves the atoms and the cell, with the stress corrected for the finite cutoff."}, "structure": {"cell": {"a": 6.32}, "sites": [["Hf", "4a", 0, 0, 0], ["Pd", "4c", 0.25, 0.25, 0.25], ["Sn", "4b", 0.5, 0.5, 0.5]], "relaxed_in": "rev-vdW-DF2", "starting_structure": "a measured one from the Crystallography Open Database", "before_relaxation": {"space_group": "F-43m", "cell": {"a": 6.299}, "sites": [["Hf", "4a", 0, 0, 0], ["Pd", "4c", 0.25, 0.25, 0.25], ["Sn", "4b", 0.5, 0.5, 0.5]]}}, "values": {"volume_Å3_per_atom": 21.03, "density_g_per_cm3": 10.62, "formation_energy_eV_per_atom": -0.717, "band_gap_eV": 0.39, "least_direct_gap_eV": 1.25, "magnetic_order": "none"}, "measured": ["Measured at an unlisted temperature: a = 6.299 Å (Marazza et al., Journal of the Less-Common Metals 39, 341, 1975; COD 1527754). The relaxed volume is 1.0% larger."], "notes_on_the_results": {"notes": ["Relaxed HfPdSn: space group F-43m, 3 atoms in the primitive cell, 21.03 Å³ per atom, 10.62 g/cm³", "Neighbours: Hf has 4 Pd at 2.74 Å and 6 Sn at 3.16 Å. Pd has 4 Sn at 2.74 Å and 4 Hf at 2.74 Å. Sn has 4 Pd at 2.74 Å and 6 Hf at 3.16 Å.", "Formation energy: −0.717 eV per atom, from hcp Hf (space group P6_3/mmc), fcc Pd (space group Fm-3m, ferromagnetic in rev-vdW-DF2, unlike the real metal) and grey Sn (space group Fd-3m).", "Magnetism: no moments survive from a start with parallel spins.", "Band gap (rev-vdW-DF2): 0.39 eV, indirect, from Γ to X. The least direct gap is 1.25 eV, at X."]}, "run_times": {"this_calculation": ["VASP, rev-vdW-DF2 single point, 3 runs (3 atoms): from 21 s (7×7×7 k-mesh) to 29 s (8×8×8 k-mesh) on 16 vCPUs (AMD EPYC), summing to 77 s.", "The learned potential PET-OMat, finite-difference Hessian to precondition DFT's relaxation (3 atoms): 7 s on 4 vCPUs (AMD EPYC).", "VASP, rev-vdW-DF2 relaxation (3 atoms, 5×5×5 k-mesh, 3 steps): 52 s on 16 vCPUs (AMD EPYC).", "VASP, rev-vdW-DF2 single point with band energies (3 atoms, 7×7×7 k-mesh, bands at 96 k-points): 32 s on 16 vCPUs (AMD EPYC).", "Together these used 43 vCPU-minutes."]}}